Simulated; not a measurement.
{"formula": "NiTiF6", "space_group": "R-3", "property": "band gap", "method": {"name": "HSE06, without phonons or spin–orbit coupling", "program": "dft", "known_error": "In our tests on 44 magnetic insulators of 3d metals, HSE06 missed the measured gap, mostly an edge of absorption, by 0.7 eV on average, and was usually too wide."}, "notes": ["Whether the gap is direct is judged in the zone of the magnetic cell, which is twice as large as the crystal's primitive cell and folds its bands.", "Excitations within a partly filled d shell can absorb light far below this gap.", "The remaining notes are on the crystal's structure and ground state.", "r²SCAN+U can choose the wrong magnetic order, or give one to a crystal that really has none."], "structure": {"cell": {"a": 5.098, "c": 13.456}, "sites": [["Ni", "3a", 0, 0, 0], ["Ti", "3b", 0, 0, 0.5], ["F", "18f", 0.0115, 0.3948, 0.2472]], "relaxed_in": "r²SCAN+U (U = 2.4 eV on Ni and 1.4 eV on Ti)", "starting_structure": "a calculated one, made by putting other elements into a structure from the Materials Project or the Crystallography Open Database and relaxing it with the learned potential PET-OMat"}, "values": {"band_gap_eV": 5.09, "gap_type": "indirect, but nearly direct", "least_direct_gap_eV": 5.11, "sizes_of_the_largest_moments_within_atomic_spheres_μB": {"Ni": 1.77}}, "ground_state": {"method": "r²SCAN+U", "program": "dft", "energy_above_hull_meV_per_atom": 0, "band_gap_eV": 4.11, "magnetic_order": "antiferromagnetic"}, "run_times": {"this_property": ["HSE06 single point with band energies (16 atoms, 32 k-points, bands at 3 k-points, spin-polarised): 41 s on 16 vCPUs (AMD EPYC)."]}}